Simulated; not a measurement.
{"formula": "TaSe2S", "space_group": "Cmcm", "property": "electric field gradients and quadrupole couplings", "method": {"name": "r²SCAN+rVV10", "program": "dft", "known_error": "In our tests on 74 crystals, 83 quadrupole couplings of various elements lay typically 10% from the measured ones, and within 25% four times in five, though small ones can be far off."}, "notes": ["The gradients are for atoms at rest. Vzz is the tensor's principal value of largest size. A coupling is the size of eQVzz/h, for the isotope's tabulated quadrupole moment Q (Stone, IAEA, INDC(NDS)-0833, 2021).", "Spin–orbit coupling is left out, which can move the gradients at and beside Ta. In our tests it moved some heavy elements' by next to nothing, and Bi's in Bi₂Se₃ by over half."], "caution": "Some of these results are doubtful; see the notes after them.", "values": {"sites": {"Ta": {"Vzz_1e21_V_per_m2": 13.3, "asymmetry": 0.02, "isotope": "181Ta", "quadrupole_coupling_size_MHz": 1021, "highest_NQR_line_MHz": 219}, "Se": {"Vzz_1e21_V_per_m2": 14.1, "asymmetry": 0.94}, "S": {"Vzz_1e21_V_per_m2": -4.19, "asymmetry": 0.06, "Vzz_axis": "along b", "isotope": "33S", "quadrupole_coupling_size_MHz": 7.03, "highest_NQR_line_MHz": 3.52}}}, "structure": {"cell": {"a": 3.342, "b": 12.319, "c": 8.089}, "sites": [["Ta", "4c", 0, 0.2374, 0.25], ["Se", "8f", 0, 0.1448, 0.5696], ["S", "4c", 0, 0.5951, 0.25]], "relaxed_in": "r²SCAN+rVV10", "starting_structure": "a calculated one from the Alexandria database"}, "ground_state": {"method": "r²SCAN+rVV10", "program": "dft", "energy_above_hull_meV_per_atom": 91, "magnetic_order": "none"}, "notes_on_the_results": {"notes": ["By Löwdin's projections, S's p orbital along the axis of Vzz holds 1.55 electrons, and the two across it 1.43 each on average. These counts move charge from anions to cations, so they compare only between sites with like neighbours, and to about 0.03 electron. In our tests an imbalance of under 0.2 electron followed the gradient poorly.", "At Ta and Se, a coarser mesh of k-points may change the gradient by up to a quarter, or by 0.04 × 10²¹ V/m² where it is small.", "Where the asymmetry is near 1, Vzz's sign and axis say little."]}, "run_times": {"this_property": ["r²SCAN+rVV10 single point with electric field gradients, 2 runs (8 atoms): 12 s (1,152 k-points) and 31 s (2,430 k-points) on 16 vCPUs (Intel Xeon).", "r²SCAN+rVV10 single point (8 atoms, 480 k-points): 52 s on 4 vCPUs (Intel Xeon).", "Together these used 15 vCPU-minutes."]}}